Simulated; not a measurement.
{"material": "amorphous Ga₀.₈Sc₀.₂O₁.₅ on 4H-SiC", "family": "amorphous insulators on GaN and silicon carbide", "design": {"channel": "4H-SiC", "host": "Ga", "guest": "Sc", "share": 0.2, "nitrogen": 0}, "what": "one periodic stack of amorphous Ga₀.₈Sc₀.₂O₁.₅ and 4H-SiC(0001), with two interfaces", "formula": "Ga35Sc9C120H24O78Si120", "method": "Quenched from the melt with the learned potential PET-MAD, and partly relaxed in r²SCAN with the channel's inner planes held. The barriers use this stack's line-up, HSE06 edges for the channel, and dielectric-dependent PBE0 edges for the vibrating glass. The channel is two mirrored halves, whose backs are capped with hydrogen and face each other across a gap.", "check_against_measurements": {"summary": "Barriers for holes were compared with 18 photoemission values from three groups, mostly of simple oxides on GaN. A change of insulator within one group's values was 0.63 eV off, against 1.03 eV for predicting no change, but among the metal oxides alone it was hardly better than predicting no change. Barriers for electrons failed the same check (1.6 eV off, no better than no change), and oxynitrides, the interface's own dipole and the other properties are unchecked.", "properties": {"barrier for holes": {"bar": "missed, with an error in a change of 0.63 eV, where 0.5 was allowed and predicting no change gives 1.03", "least_change_taken_as_resolved": "0.65 eV"}}, "failed": {"barrier for electrons": "an error in a change of 1.63 eV, against a bar of 0.50 and 1.60 for predicting no change"}}, "known_limit": "Against 12 measured cases on GaN and SiC, ten of this method's conduction edges were within about 0.8 eV, as often high as low. MgO's was about 3 eV too low, and that of an oxide of Al and Ti 1.5 eV too high. So a change in the barrier for electrons between insulators was no better than predicting none.", "caveats": ["By our own rule, a cell is partly crystallised if its cations' strongest Bragg peak is over half a perfect crystal's. Glassy ones have 0.15 to 0.4 of it, and some lie between.", "The hybrid's gaps of these glasses can miss those of real films by about 2 eV either way. Silica's is 9.9 eV against a measured 8.9 (Afanas'ev and Stesmans, 2000), and MgO's barriers on GaN are 2.3 eV for holes and 0.1 for electrons, against a measured 1.2 and 2.8 (Supardan and colleagues, 2019)."], "quench_ps": 13.8, "partly_crystallised": false, "strongest_bragg_peak_of_the_cations": 0.226, "barriers_ev": {"electrons": -0.912, "holes": 2.922}, "r2scan_gap_at_one_k_point_ev": 1.735, "largest_force_left_ev_angstrom": 0.074, "structure_from_learned_potential": {"lattice_angstrom": [[9.228, 5.328, 0.0], [-9.228, 5.328, 0.0], [0.0, 0.0, 45.297]], "sites_fractional": [["Si", 0.0027, 0.5051, 0.6055], ["Si", 0.1644, 0.8347, 0.6074], ["Si", 0.0023, 0.0024, 0.6055], ["Si", 0.1671, 0.3369, 0.6056], ["Si", 0.3405, 0.6704, 0.6069], ["Si", 0.3304, 0.1667, 0.6051], ["Si", 0.4989, 0.4991, 0.6038], ["Si", 0.668, 0.8401, 0.6046], ["Si", 0.5016, 0.0057, 0.605], ["Si", 0.6665, 0.3366, 0.6045], ["Si", 0.8344, 0.6691, 0.6046], ["Si", 0.8348, 0.1727, 0.6042], ["C", 0.1708, 0.6711, 0.5931], ["C", 0.3312, 0.9998, 0.5919], ["C", 0.1663, 0.1694, 0.5914], ["C", 0.3338, 0.5023, 0.5912], ["C", 0.5013, 0.8382, 0.5913], ["C", 0.4984, 0.3325, 0.5906], ["C", 0.6672, 0.6702, 0.5914], ["C", 0.8365, 0.0048, 0.5914], ["C", 0.6677, 0.1705, 0.5906], ["C", 0.8351, 0.5029, 0.5912], ["C", 0.0007, 0.8352, 0.5912], ["C", 0.0015, 0.3384, 0.591], ["Si", 0.1677, 0.6678, 0.5504], ["Si", 0.3325, 0.9993, 0.5499], ["Si", 0.1665, 0.1672, 0.5497], ["Si", 0.3331, 0.5004, 0.5496], ["Si", 0.4998, 0.8339, 0.5497], ["Si", 0.4993, 0.3327, 0.5493], ["Si", 0.6668, 0.6675, 0.5495], ["Si", 0.8341, 0.0008, 0.5495], ["Si", 0.6667, 0.1673, 0.5492], ["Si", 0.8338, 0.5004, 0.5495], ["Si", 0.0004, 0.8337, 0.5496], ["Si", 0.0003, 0.3344, 0.5495], ["C", 0.1667, 0.5, 0.5356], ["C", 0.3333, 0.8333, 0.5356], ["C", 0.1667, 1.0, 0.5356], ["C", 0.3333, 0.3333, 0.5356], ["C", 0.5, 0.6667, 0.5356], ["C", 0.5, 0.1667, 0.5356], ["C", 0.6667, 0.5, 0.5356], ["C", 0.8333, 0.8333, 0.5356], ["C", 0.6667, 1.0, 0.5356], ["C", 0.8333, 0.3333, 0.5356], ["C", 0.0, 0.6667, 0.5356], ["C", 0.0, 0.1667, 0.5356], ["Si", 0.1667, 0.5, 0.4938], ["Si", 0.3333, 0.8333, 0.4938], ["Si", 0.1667, 1.0, 0.4938], ["Si", 0.3333, 0.3333, 0.4938], ["Si", 0.5, 0.6667, 0.4938], ["Si", 0.5, 0.1667, 0.4938], ["Si", 0.6667, 0.5, 0.4938], ["Si", 0.8333, 0.8333, 0.4938], ["Si", 0.6667, 1.0, 0.4938], ["Si", 0.8333, 0.3333, 0.4938], ["Si", 0.0, 0.6667, 0.4938], ["Si", 0.0, 0.1667, 0.4938], ["C", 0.1667, 0.6667, 0.4799], ["C", 0.3333, 0.0, 0.4799], ["C", 0.1667, 0.1667, 0.4799], ["C", 0.3333, 0.5, 0.4799], ["C", 0.5, 0.8333, 0.4799], ["C", 0.5, 0.3333, 0.4799], ["C", 0.6667, 0.6667, 0.4799], ["C", 0.8333, 0.0, 0.4799], ["C", 0.6667, 0.1667, 0.4799], ["C", 0.8333, 0.5, 0.4799], ["C", 0.0, 0.8333, 0.4799], ["C", 0.0, 0.3333, 0.4799], ["Si", 0.1667, 0.6667, 0.4382], ["Si", 0.3333, 0.0, 0.4382], ["Si", 0.1667, 0.1667, 0.4382], ["Si", 0.3333, 0.5, 0.4382], ["Si", 0.5, 0.8333, 0.4382], ["Si", 0.5, 0.3333, 0.4382], ["Si", 0.6667, 0.6667, 0.4382], ["Si", 0.8333, 0.0, 0.4382], ["Si", 0.6667, 0.1667, 0.4382], ["Si", 0.8333, 0.5, 0.4382], ["Si", 0.0, 0.8333, 0.4382], ["Si", 0.0, 0.3333, 0.4382], ["C", 1.0, 0.5, 0.4245], ["C", 0.1667, 0.8333, 0.4245], ["C", 0.0, 0.0, 0.4245], ["C", 0.1667, 0.3333, 0.4245], ["C", 0.3333, 0.6667, 0.4245], ["C", 0.3333, 0.1667, 0.4245], ["C", 0.5, 0.5, 0.4245], ["C", 0.6667, 0.8333, 0.4245], ["C", 0.5, 1.0, 0.4245], ["C", 0.6667, 0.3333, 0.4245], ["C", 0.8333, 0.6667, 0.4245], ["C", 0.8333, 0.1667, 0.4245], ["Si", 1.0, 0.5, 0.3827], ["Si", 0.1667, 0.8333, 0.3827], ["Si", 0.0, 0.0, 0.3827], ["Si", 0.1667, 0.3333, 0.3827], ["Si", 0.3333, 0.6667, 0.3827], ["Si", 0.3333, 0.1667, 0.3827], ["Si", 0.5, 0.5, 0.3827], ["Si", 0.6667, 0.8333, 0.3827], ["Si", 0.5, 1.0, 0.3827], ["Si", 0.6667, 0.3333, 0.3827], ["Si", 0.8333, 0.6667, 0.3827], ["Si", 0.8333, 0.1667, 0.3827], ["C", 0.1667, 0.6667, 0.3687], ["C", 0.3333, 0.0, 0.3687], ["C", 0.1667, 0.1667, 0.3687], ["C", 0.3333, 0.5, 0.3687], ["C", 0.5, 0.8333, 0.3687], ["C", 0.5, 0.3333, 0.3687], ["C", 0.6667, 0.6667, 0.3687], ["C", 0.8333, 0.0, 0.3687], ["C", 0.6667, 0.1667, 0.3687], ["C", 0.8333, 0.5, 0.3687], ["C", 0.0, 0.8333, 0.3687], ["C", 0.0, 0.3333, 0.3687], ["H", 0.1667, 0.6667, 0.3451], ["H", 0.3333, 0.0, 0.3451], ["H", 0.1667, 0.1667, 0.3451], ["H", 0.3333, 0.5, 0.3451], ["H", 0.5, 0.8333, 0.3451], ["H", 0.5, 0.3333, 0.3451], ["H", 0.6667, 0.6667, 0.3451], ["H", 0.8333, 0.0, 0.3451], ["H", 0.6667, 0.1667, 0.3451], ["H", 0.8333, 0.5, 0.3451], ["H", 0.0, 0.8333, 0.3451], ["H", 0.0, 0.3333, 0.3451], ["Si", 0.9972, 0.5, 0.9998], ["Si", 0.1602, 0.8302, 0.0004], ["Si", 0.9978, 0.0013, 0.0009], ["Si", 0.1673, 0.3354, 0.9997], ["Si", 0.3307, 0.6679, 0.0], ["Si", 0.3273, 0.1636, 0.9996], ["Si", 0.4967, 0.5003, 0.9994], ["Si", 0.6638, 0.8354, 0.999], ["Si", 0.4975, 0.9998, 0.9996], ["Si", 0.6626, 0.3321, 0.9994], ["Si", 0.8261, 0.6629, 1.0], ["Si", 0.8355, 0.1698, 0.9991], ["C", 0.1638, 0.6671, 0.0141], ["C", 0.3293, 0.9982, 0.0133], ["C", 0.1648, 0.1673, 0.0143], ["C", 0.3319, 0.5008, 0.0136], ["C", 0.4983, 0.8348, 0.0141], ["C", 0.4951, 0.3316, 0.0133], ["C", 0.6629, 0.667, 0.0132], ["C", 0.8314, 0.0006, 0.0136], ["C", 0.6655, 0.1668, 0.0129], ["C", 0.8288, 0.4983, 0.014], ["C", 0.9944, 0.8316, 0.0137], ["C", 0.001, 0.3353, 0.0137], ["Si", 0.1663, 0.6669, 0.0555], ["Si", 0.3327, 0.9995, 0.0553], ["Si", 0.1666, 0.1671, 0.0557], ["Si", 0.3331, 0.5, 0.0553], ["Si", 0.4999, 0.8338, 0.0554], ["Si", 0.499, 0.333, 0.0552], ["Si", 0.6659, 0.6667, 0.0552], ["Si", 0.8328, 0.0001, 0.0553], ["Si", 0.6667, 0.1667, 0.055], ["Si", 0.8324, 0.4995, 0.0554], ["Si", 0.9988, 0.8328, 0.0556], ["Si", 0.0004, 0.3338, 0.0553], ["C", 0.1667, 0.5, 0.0694], ["C", 0.3333, 0.8333, 0.0694], ["C", 0.1667, 1.0, 0.0694], ["C", 0.3333, 0.3333, 0.0694], ["C", 0.5, 0.6667, 0.0694], ["C", 0.5, 0.1667, 0.0694], ["C", 0.6667, 0.5, 0.0694], ["C", 0.8333, 0.8333, 0.0694], ["C", 0.6667, 1.0, 0.0694], ["C", 0.8333, 0.3333, 0.0694], ["C", 0.0, 0.6667, 0.0694], ["C", 0.0, 0.1667, 0.0694], ["Si", 0.1667, 0.5, 0.1112], ["Si", 0.3333, 0.8333, 0.1112], ["Si", 0.1667, 1.0, 0.1112], ["Si", 0.3333, 0.3333, 0.1112], ["Si", 0.5, 0.6667, 0.1112], ["Si", 0.5, 0.1667, 0.1112], ["Si", 0.6667, 0.5, 0.1112], ["Si", 0.8333, 0.8333, 0.1112], ["Si", 0.6667, 1.0, 0.1112], ["Si", 0.8333, 0.3333, 0.1112], ["Si", 0.0, 0.6667, 0.1112], ["Si", 0.0, 0.1667, 0.1112], ["C", 0.1667, 0.6667, 0.1251], ["C", 0.3333, 0.0, 0.1251], ["C", 0.1667, 0.1667, 0.1251], ["C", 0.3333, 0.5, 0.1251], ["C", 0.5, 0.8333, 0.1251], ["C", 0.5, 0.3333, 0.1251], ["C", 0.6667, 0.6667, 0.1251], ["C", 0.8333, 0.0, 0.1251], ["C", 0.6667, 0.1667, 0.1251], ["C", 0.8333, 0.5, 0.1251], ["C", 0.0, 0.8333, 0.1251], ["C", 0.0, 0.3333, 0.1251], ["Si", 0.1667, 0.6667, 0.1668], ["Si", 0.3333, 0.0, 0.1668], ["Si", 0.1667, 0.1667, 0.1668], ["Si", 0.3333, 0.5, 0.1668], ["Si", 0.5, 0.8333, 0.1668], ["Si", 0.5, 0.3333, 0.1668], ["Si", 0.6667, 0.6667, 0.1668], ["Si", 0.8333, 0.0, 0.1668], ["Si", 0.6667, 0.1667, 0.1668], ["Si", 0.8333, 0.5, 0.1668], ["Si", 0.0, 0.8333, 0.1668], ["Si", 0.0, 0.3333, 0.1668], ["C", 1.0, 0.5, 0.1805], ["C", 0.1667, 0.8333, 0.1805], ["C", 0.0, 0.0, 0.1805], ["C", 0.1667, 0.3333, 0.1805], ["C", 0.3333, 0.6667, 0.1805], ["C", 0.3333, 0.1667, 0.1805], ["C", 0.5, 0.5, 0.1805], ["C", 0.6667, 0.8333, 0.1805], ["C", 0.5, 1.0, 0.1805], ["C", 0.6667, 0.3333, 0.1805], ["C", 0.8333, 0.6667, 0.1805], ["C", 0.8333, 0.1667, 0.1805], ["Si", 1.0, 0.5, 0.2223], ["Si", 0.1667, 0.8333, 0.2223], ["Si", 0.0, 0.0, 0.2223], ["Si", 0.1667, 0.3333, 0.2223], ["Si", 0.3333, 0.6667, 0.2223], ["Si", 0.3333, 0.1667, 0.2223], ["Si", 0.5, 0.5, 0.2223], ["Si", 0.6667, 0.8333, 0.2223], ["Si", 0.5, 1.0, 0.2223], ["Si", 0.6667, 0.3333, 0.2223], ["Si", 0.8333, 0.6667, 0.2223], ["Si", 0.8333, 0.1667, 0.2223], ["C", 0.1667, 0.6667, 0.2363], ["C", 0.3333, 0.0, 0.2363], ["C", 0.1667, 0.1667, 0.2363], ["C", 0.3333, 0.5, 0.2363], ["C", 0.5, 0.8333, 0.2363], ["C", 0.5, 0.3333, 0.2363], ["C", 0.6667, 0.6667, 0.2363], ["C", 0.8333, 0.0, 0.2363], ["C", 0.6667, 0.1667, 0.2363], ["C", 0.8333, 0.5, 0.2363], ["C", 0.0, 0.8333, 0.2363], ["C", 0.0, 0.3333, 0.2363], ["H", 0.1667, 0.6667, 0.2599], ["H", 0.3333, 0.0, 0.2599], ["H", 0.1667, 0.1667, 0.2599], ["H", 0.3333, 0.5, 0.2599], ["H", 0.5, 0.8333, 0.2599], ["H", 0.5, 0.3333, 0.2599], ["H", 0.6667, 0.6667, 0.2599], ["H", 0.8333, 0.0, 0.2599], ["H", 0.6667, 0.1667, 0.2599], ["H", 0.8333, 0.5, 0.2599], ["H", 0.0, 0.8333, 0.2599], ["H", 0.0, 0.3333, 0.2599], ["O", 0.147, 0.832, 0.6441], ["Ga", 0.4695, 0.6115, 0.6649], ["O", 0.8289, 0.5338, 0.9151], ["O", 0.995, 0.5137, 0.8526], ["O", 0.9583, 0.4632, 0.746], ["O", 0.2688, 0.5115, 0.7611], ["O", 0.6805, 0.0995, 0.7617], ["O", 0.0937, 0.6713, 0.7921], ["O", 0.8397, 0.5123, 0.6889], ["O", 0.3195, 0.4899, 0.9044], ["O", 0.5083, 0.8973, 0.6986], ["O", 0.6396, 0.7086, 0.9001], ["O", 0.3737, 0.797, 0.7471], ["Ga", 0.4929, 0.829, 0.9471], ["Sc", 0.0934, 0.0455, 0.8781], ["Ga", 0.4433, 0.9079, 0.8343], ["O", 0.3581, 0.2982, 0.7385], ["O", 0.5167, 0.0275, 0.641], ["Ga", 0.4427, 0.7091, 0.7753], ["O", 0.1466, 0.679, 0.7], ["O", 0.1748, 0.3288, 0.963], ["Ga", 0.9617, 0.5142, 0.8925], ["O", 0.1072, 0.677, 0.9105], ["O", 0.6574, 0.3421, 0.6404], ["Ga", 0.1602, 0.0103, 0.6678], ["Ga", 0.4028, 0.4369, 0.8154], ["Ga", 0.6829, 0.5061, 0.6652], ["Sc", 0.5991, 0.226, 0.781], ["O", 0.8357, 0.6655, 0.6411], ["O", 0.1544, 0.2048, 0.9147], ["O", 0.3487, 0.568, 0.6984], ["Ga", 0.0685, 0.3961, 0.7629], ["Ga", 0.7822, 0.9979, 0.842], ["O", 0.5881, 0.8812, 0.8487], ["Ga", 0.8107, 0.0278, 0.7674], ["O", 0.0936, 0.2255, 0.8576], ["O", 0.9896, 0.2068, 0.7526], ["Ga", 0.8819, 0.3513, 0.83], ["O", 0.9681, 0.3068, 0.6982], ["Ga", 0.6783, 0.6807, 0.7659], ["O", 0.426, 0.0397, 0.8093], ["Ga", 0.9951, 0.1623, 0.9434], ["O", 0.8552, 0.1789, 0.9637], ["Ga", 0.7967, 0.1783, 0.8959], ["O", 0.0104, 0.013, 0.9642], ["O", 0.9844, 0.8202, 0.6924], ["Sc", 0.1887, 0.6088, 0.8272], ["Ga", 0.9106, 0.5537, 0.7754], ["O", 0.1359, 0.8254, 0.9635], ["Ga", 0.3581, 0.4703, 0.7309], ["O", 0.3631, 0.7691, 0.804], ["Ga", 0.3393, 0.1533, 0.8232], ["Sc", 0.825, 0.8388, 0.6687], ["O", 0.0501, 0.3815, 0.8064], ["Ga", 0.9839, 0.6501, 0.9437], ["O", 0.4931, 0.9963, 0.963], ["O", 0.0067, 0.5062, 0.6425], ["O", 0.3343, 0.5313, 0.841], ["O", 0.8859, 0.9476, 0.7405], ["Ga", 0.6609, 0.4831, 0.9392], ["O", 0.9965, 0.5101, 0.9645], ["O", 0.5628, 0.5675, 0.7356], ["O", 0.8867, 0.0643, 0.8068], ["Ga", 0.271, 0.1008, 0.7273], ["Ga", 0.0201, 0.6681, 0.6723], ["O", 0.1504, 0.9336, 0.7507], ["Ga", 0.3292, 0.736, 0.7061], ["O", 0.6314, 0.1664, 0.9046], ["O", 0.5005, 0.4912, 0.6397], ["O", 0.1571, 0.3382, 0.6415], ["O", 0.8251, 0.0057, 0.6889], ["O", 0.9997, 0.8916, 0.9121], ["Ga", 0.8161, 0.8649, 0.9027], ["O", 0.6854, 0.3641, 0.7464], ["O", 0.5181, 0.5917, 0.7923], ["Ga", 0.829, 0.3635, 0.713], ["O", 0.4395, 0.8147, 0.9084], ["Ga", 0.341, 0.3748, 0.9354], ["O", 0.0051, 0.992, 0.6419], ["O", 0.6469, 0.8346, 0.7708], ["O", 0.8813, 0.9293, 0.8628], ["O", 0.4906, 0.348, 0.9189], ["Sc", 0.6714, 0.0209, 0.6685], ["Ga", 0.5571, 0.3944, 0.7272], ["Sc", 0.4947, 0.162, 0.9321], ["O", 0.5337, 0.3603, 0.6884], ["O", 0.4992, 0.4981, 0.9628], ["O", 0.3194, 0.1519, 0.6412], ["O", 0.8515, 0.6821, 0.7608], ["Ga", 0.0053, 0.3414, 0.659], ["O", 0.3143, 0.148, 0.9629], ["Ga", 0.9744, 0.1298, 0.7136], ["O", 0.8181, 0.6503, 0.9631], ["Sc", 0.2727, 0.869, 0.7739], ["O", 0.2204, 0.0335, 0.8499], ["O", 0.4291, 0.0855, 0.7503], ["Sc", 0.4655, 0.6761, 0.8807], ["Ga", 0.1513, 0.9849, 0.9413], ["O", 0.3644, 0.6734, 0.6426], ["O", 0.3367, 0.6759, 0.9645], ["O", 0.661, 0.1794, 0.699], ["Ga", 0.9711, 0.8392, 0.7334], ["O", 0.2927, 0.0005, 0.9128], ["O", 0.5023, 0.3278, 0.8159], ["Ga", 0.1479, 0.3493, 0.8892], ["O", 0.1328, 0.1176, 0.7011], ["O", 0.6737, 0.857, 0.6408], ["Ga", 0.2786, 0.8317, 0.8983], ["O", 0.6492, 0.6582, 0.681], ["Sc", 0.4908, 0.176, 0.6679], ["Ga", 0.0695, 0.219, 0.8171], ["O", 0.8549, 0.056, 0.912], ["O", 0.319, 0.0382, 0.6928], ["O", 0.8009, 0.1831, 0.8522], ["O", 0.6492, 0.3281, 0.9632], ["O", 0.9791, 0.3509, 0.9015], ["O", 0.2426, 0.2496, 0.8038], ["O", 0.8378, 0.1853, 0.6406], ["Ga", 0.5498, 0.0335, 0.7289], ["O", 0.6564, 0.8405, 0.9631], ["O", 0.29, 0.7821, 0.8587], ["O", 0.7912, 0.3912, 0.8006]]}, "structure_after_r2scan": {"lattice_angstrom": [[9.228, 5.328, 0.0], [-9.228, 5.328, 0.0], [0.0, 0.0, 45.297]], "sites_fractional": [["Si", 0.0028, 0.5017, 0.6056], ["Si", 0.1647, 0.831, 0.6072], ["Si", 0.0024, 0.9985, 0.6055], ["Si", 0.1673, 0.3332, 0.6055], ["Si", 0.3414, 0.6661, 0.6075], ["Si", 0.3313, 0.1638, 0.6048], ["Si", 0.4994, 0.4953, 0.6037], ["Si", 0.6687, 0.8359, 0.6045], ["Si", 0.5019, 0.0021, 0.6048], ["Si", 0.667, 0.3333, 0.6043], ["Si", 0.8343, 0.665, 0.6045], ["Si", 0.8346, 0.169, 0.604], ["C", 0.1716, 0.6677, 0.5935], ["C", 0.3317, 0.9968, 0.5919], ["C", 0.1666, 0.1662, 0.5916], ["C", 0.3341, 0.4989, 0.5914], ["C", 0.5014, 0.8345, 0.5916], ["C", 0.499, 0.3296, 0.5905], ["C", 0.6673, 0.6666, 0.5914], ["C", 0.8368, 0.0017, 0.5914], ["C", 0.6678, 0.1675, 0.5906], ["C", 0.8355, 0.4998, 0.5913], ["C", 0.0007, 0.8318, 0.5913], ["C", 0.0016, 0.3353, 0.5912], ["Si", 0.168, 0.6672, 0.5504], ["Si", 0.3325, 0.9988, 0.5498], ["Si", 0.1666, 0.1666, 0.5497], ["Si", 0.3331, 0.4999, 0.5497], ["Si", 0.4998, 0.8332, 0.5497], ["Si", 0.4993, 0.3321, 0.5492], ["Si", 0.6669, 0.6669, 0.5495], ["Si", 0.8342, 0.0003, 0.5495], ["Si", 0.6667, 0.1668, 0.5492], ["Si", 0.8339, 0.4998, 0.5495], ["Si", 0.0003, 0.8331, 0.5496], ["Si", 0.0003, 0.3339, 0.5495], ["C", 0.1667, 0.5, 0.5356], ["C", 0.3333, 0.8333, 0.5356], ["C", 0.1667, 1.0, 0.5356], ["C", 0.3333, 0.3333, 0.5356], ["C", 0.5, 0.6667, 0.5356], ["C", 0.5, 0.1667, 0.5356], ["C", 0.6667, 0.5, 0.5356], ["C", 0.8333, 0.8333, 0.5356], ["C", 0.6667, 1.0, 0.5356], ["C", 0.8333, 0.3333, 0.5356], ["C", 0.0, 0.6667, 0.5356], ["C", 0.0, 0.1667, 0.5356], ["Si", 0.1667, 0.5, 0.4938], ["Si", 0.3333, 0.8333, 0.4938], ["Si", 0.1667, 1.0, 0.4938], ["Si", 0.3333, 0.3333, 0.4938], ["Si", 0.5, 0.6667, 0.4938], ["Si", 0.5, 0.1667, 0.4938], ["Si", 0.6667, 0.5, 0.4938], ["Si", 0.8333, 0.8333, 0.4938], ["Si", 0.6667, 1.0, 0.4938], ["Si", 0.8333, 0.3333, 0.4938], ["Si", 0.0, 0.6667, 0.4938], ["Si", 0.0, 0.1667, 0.4938], ["C", 0.1667, 0.6667, 0.4799], ["C", 0.3333, 0.0, 0.4799], ["C", 0.1667, 0.1667, 0.4799], ["C", 0.3333, 0.5, 0.4799], ["C", 0.5, 0.8333, 0.4799], ["C", 0.5, 0.3333, 0.4799], ["C", 0.6667, 0.6667, 0.4799], ["C", 0.8333, 0.0, 0.4799], ["C", 0.6667, 0.1667, 0.4799], ["C", 0.8333, 0.5, 0.4799], ["C", 0.0, 0.8333, 0.4799], ["C", 0.0, 0.3333, 0.4799], ["Si", 0.1667, 0.6667, 0.4382], ["Si", 0.3333, 0.0, 0.4382], ["Si", 0.1667, 0.1667, 0.4382], ["Si", 0.3333, 0.5, 0.4382], ["Si", 0.5, 0.8333, 0.4382], ["Si", 0.5, 0.3333, 0.4382], ["Si", 0.6667, 0.6667, 0.4382], ["Si", 0.8333, 0.0, 0.4382], ["Si", 0.6667, 0.1667, 0.4382], ["Si", 0.8333, 0.5, 0.4382], ["Si", 0.0, 0.8333, 0.4382], ["Si", 0.0, 0.3333, 0.4382], ["C", 1.0, 0.5, 0.4245], ["C", 0.1667, 0.8333, 0.4245], ["C", 0.0, 0.0, 0.4245], ["C", 0.1667, 0.3333, 0.4245], ["C", 0.3333, 0.6667, 0.4245], ["C", 0.3333, 0.1667, 0.4245], ["C", 0.5, 0.5, 0.4245], ["C", 0.6667, 0.8333, 0.4245], ["C", 0.5, 1.0, 0.4245], ["C", 0.6667, 0.3333, 0.4245], ["C", 0.8333, 0.6667, 0.4245], ["C", 0.8333, 0.1667, 0.4245], ["Si", 1.0, 0.5, 0.3827], ["Si", 0.1667, 0.8333, 0.3827], ["Si", 0.0, 0.0, 0.3827], ["Si", 0.1667, 0.3333, 0.3827], ["Si", 0.3333, 0.6667, 0.3827], ["Si", 0.3333, 0.1667, 0.3827], ["Si", 0.5, 0.5, 0.3827], ["Si", 0.6667, 0.8333, 0.3827], ["Si", 0.5, 1.0, 0.3827], ["Si", 0.6667, 0.3333, 0.3827], ["Si", 0.8333, 0.6667, 0.3827], ["Si", 0.8333, 0.1667, 0.3827], ["C", 0.1667, 0.6667, 0.3687], ["C", 0.3333, 0.0, 0.3687], ["C", 0.1667, 0.1667, 0.3687], ["C", 0.3333, 0.5, 0.3687], ["C", 0.5, 0.8333, 0.3687], ["C", 0.5, 0.3333, 0.3687], ["C", 0.6667, 0.6667, 0.3687], ["C", 0.8333, 0.0, 0.3687], ["C", 0.6667, 0.1667, 0.3687], ["C", 0.8333, 0.5, 0.3687], ["C", 0.0, 0.8333, 0.3687], ["C", 0.0, 0.3333, 0.3687], ["H", 0.1667, 0.6667, 0.3451], ["H", 0.3333, 0.0, 0.3451], ["H", 0.1667, 0.1667, 0.3451], ["H", 0.3333, 0.5, 0.3451], ["H", 0.5, 0.8333, 0.3451], ["H", 0.5, 0.3333, 0.3451], ["H", 0.6667, 0.6667, 0.3451], ["H", 0.8333, 0.0, 0.3451], ["H", 0.6667, 0.1667, 0.3451], ["H", 0.8333, 0.5, 0.3451], ["H", 0.0, 0.8333, 0.3451], ["H", 0.0, 0.3333, 0.3451], ["Si", 0.9985, 0.5, 0.9996], ["Si", 0.1617, 0.8298, 0.0005], ["Si", 0.9991, 0.0008, 0.0012], ["Si", 0.1684, 0.335, 0.9999], ["Si", 0.3316, 0.6676, 1.0], ["Si", 0.3291, 0.1638, 0.9998], ["Si", 0.4983, 0.5004, 0.9996], ["Si", 0.6652, 0.8352, 0.9991], ["Si", 0.4988, 0.0, 0.9998], ["Si", 0.6642, 0.332, 0.9995], ["Si", 0.8278, 0.663, 0.0], ["Si", 0.8368, 0.1694, 0.999], ["C", 0.1649, 0.6665, 0.014], ["C", 0.3305, 0.9981, 0.0133], ["C", 0.1661, 0.1671, 0.0143], ["C", 0.3331, 0.5008, 0.0135], ["C", 0.4993, 0.8346, 0.014], ["C", 0.4968, 0.3318, 0.0133], ["C", 0.6645, 0.6671, 0.0131], ["C", 0.8325, 0.0003, 0.0135], ["C", 0.6669, 0.1668, 0.0127], ["C", 0.8303, 0.4983, 0.0138], ["C", 0.9959, 0.8315, 0.0136], ["C", 0.0018, 0.3352, 0.0135], ["Si", 0.1664, 0.6667, 0.0555], ["Si", 0.3328, 0.9993, 0.0554], ["Si", 0.1668, 0.1671, 0.0557], ["Si", 0.3332, 0.5, 0.0553], ["Si", 0.5, 0.8337, 0.0554], ["Si", 0.4991, 0.3329, 0.0552], ["Si", 0.6662, 0.6667, 0.0552], ["Si", 0.8329, 1.0, 0.0553], ["Si", 0.667, 0.1667, 0.055], ["Si", 0.8326, 0.4994, 0.0554], ["Si", 0.9988, 0.8326, 0.0556], ["Si", 0.0005, 0.3338, 0.0552], ["C", 0.1667, 0.5, 0.0694], ["C", 0.3333, 0.8333, 0.0694], ["C", 0.1667, 1.0, 0.0694], ["C", 0.3333, 0.3333, 0.0694], ["C", 0.5, 0.6667, 0.0694], ["C", 0.5, 0.1667, 0.0694], ["C", 0.6667, 0.5, 0.0694], ["C", 0.8333, 0.8333, 0.0694], ["C", 0.6667, 1.0, 0.0694], ["C", 0.8333, 0.3333, 0.0694], ["C", 0.0, 0.6667, 0.0694], ["C", 0.0, 0.1667, 0.0694], ["Si", 0.1667, 0.5, 0.1112], ["Si", 0.3333, 0.8333, 0.1112], ["Si", 0.1667, 1.0, 0.1112], ["Si", 0.3333, 0.3333, 0.1112], ["Si", 0.5, 0.6667, 0.1112], ["Si", 0.5, 0.1667, 0.1112], ["Si", 0.6667, 0.5, 0.1112], ["Si", 0.8333, 0.8333, 0.1112], ["Si", 0.6667, 1.0, 0.1112], ["Si", 0.8333, 0.3333, 0.1112], ["Si", 0.0, 0.6667, 0.1112], ["Si", 0.0, 0.1667, 0.1112], ["C", 0.1667, 0.6667, 0.1251], ["C", 0.3333, 0.0, 0.1251], ["C", 0.1667, 0.1667, 0.1251], ["C", 0.3333, 0.5, 0.1251], ["C", 0.5, 0.8333, 0.1251], ["C", 0.5, 0.3333, 0.1251], ["C", 0.6667, 0.6667, 0.1251], ["C", 0.8333, 0.0, 0.1251], ["C", 0.6667, 0.1667, 0.1251], ["C", 0.8333, 0.5, 0.1251], ["C", 0.0, 0.8333, 0.1251], ["C", 0.0, 0.3333, 0.1251], ["Si", 0.1667, 0.6667, 0.1668], ["Si", 0.3333, 0.0, 0.1668], ["Si", 0.1667, 0.1667, 0.1668], ["Si", 0.3333, 0.5, 0.1668], ["Si", 0.5, 0.8333, 0.1668], ["Si", 0.5, 0.3333, 0.1668], ["Si", 0.6667, 0.6667, 0.1668], ["Si", 0.8333, 0.0, 0.1668], ["Si", 0.6667, 0.1667, 0.1668], ["Si", 0.8333, 0.5, 0.1668], ["Si", 0.0, 0.8333, 0.1668], ["Si", 0.0, 0.3333, 0.1668], ["C", 1.0, 0.5, 0.1805], ["C", 0.1667, 0.8333, 0.1805], ["C", 0.0, 0.0, 0.1805], ["C", 0.1667, 0.3333, 0.1805], ["C", 0.3333, 0.6667, 0.1805], ["C", 0.3333, 0.1667, 0.1805], ["C", 0.5, 0.5, 0.1805], ["C", 0.6667, 0.8333, 0.1805], ["C", 0.5, 1.0, 0.1805], ["C", 0.6667, 0.3333, 0.1805], ["C", 0.8333, 0.6667, 0.1805], ["C", 0.8333, 0.1667, 0.1805], ["Si", 1.0, 0.5, 0.2223], ["Si", 0.1667, 0.8333, 0.2223], ["Si", 0.0, 0.0, 0.2223], ["Si", 0.1667, 0.3333, 0.2223], ["Si", 0.3333, 0.6667, 0.2223], ["Si", 0.3333, 0.1667, 0.2223], ["Si", 0.5, 0.5, 0.2223], ["Si", 0.6667, 0.8333, 0.2223], ["Si", 0.5, 1.0, 0.2223], ["Si", 0.6667, 0.3333, 0.2223], ["Si", 0.8333, 0.6667, 0.2223], ["Si", 0.8333, 0.1667, 0.2223], ["C", 0.1667, 0.6667, 0.2363], ["C", 0.3333, 0.0, 0.2363], ["C", 0.1667, 0.1667, 0.2363], ["C", 0.3333, 0.5, 0.2363], ["C", 0.5, 0.8333, 0.2363], ["C", 0.5, 0.3333, 0.2363], ["C", 0.6667, 0.6667, 0.2363], ["C", 0.8333, 0.0, 0.2363], ["C", 0.6667, 0.1667, 0.2363], ["C", 0.8333, 0.5, 0.2363], ["C", 0.0, 0.8333, 0.2363], ["C", 0.0, 0.3333, 0.2363], ["H", 0.1667, 0.6667, 0.2599], ["H", 0.3333, 0.0, 0.2599], ["H", 0.1667, 0.1667, 0.2599], ["H", 0.3333, 0.5, 0.2599], ["H", 0.5, 0.8333, 0.2599], ["H", 0.5, 0.3333, 0.2599], ["H", 0.6667, 0.6667, 0.2599], ["H", 0.8333, 0.0, 0.2599], ["H", 0.6667, 0.1667, 0.2599], ["H", 0.8333, 0.5, 0.2599], ["H", 0.0, 0.8333, 0.2599], ["H", 0.0, 0.3333, 0.2599], ["O", 0.1481, 0.8273, 0.6442], ["Ga", 0.4682, 0.5968, 0.6652], ["O", 0.8306, 0.5315, 0.915], ["O", 0.9949, 0.5095, 0.8522], ["O", 0.9603, 0.4459, 0.7466], ["O", 0.2693, 0.4935, 0.7627], ["O", 0.6933, 0.0796, 0.7591], ["O", 0.0932, 0.6546, 0.7911], ["O", 0.8422, 0.5021, 0.6894], ["O", 0.3219, 0.4864, 0.9047], ["O", 0.5086, 0.8801, 0.6977], ["O", 0.6439, 0.7095, 0.9008], ["O", 0.3768, 0.7673, 0.7466], ["Ga", 0.4949, 0.8297, 0.9477], ["Sc", 0.1043, 0.0395, 0.8789], ["Ga", 0.4581, 0.9183, 0.8353], ["O", 0.3617, 0.2794, 0.7388], ["O", 0.5172, 0.0209, 0.6409], ["Ga", 0.4519, 0.7056, 0.7783], ["O", 0.1513, 0.6711, 0.7005], ["O", 0.1759, 0.3276, 0.9631], ["Ga", 0.9623, 0.5103, 0.8926], ["O", 0.1094, 0.6755, 0.9097], ["O", 0.659, 0.3364, 0.6404], ["Ga", 0.1655, 0.0047, 0.6664], ["Ga", 0.403, 0.4429, 0.8227], ["Ga", 0.6857, 0.4989, 0.6654], ["Sc", 0.614, 0.192, 0.7792], ["O", 0.8348, 0.6588, 0.6412], ["O", 0.1569, 0.2004, 0.9152], ["O", 0.3508, 0.5477, 0.6994], ["Ga", 0.0713, 0.3804, 0.7643], ["Ga", 0.7908, 0.9887, 0.8422], ["O", 0.5948, 0.8742, 0.8479], ["Ga", 0.8249, 0.0122, 0.7678], ["O", 0.1063, 0.2209, 0.8581], ["O", 0.9979, 0.1933, 0.7521], ["Ga", 0.8888, 0.3406, 0.8306], ["O", 0.9694, 0.297, 0.6979], ["Ga", 0.6764, 0.6611, 0.7693], ["O", 0.4848, 0.0863, 0.8169], ["Ga", 0.9971, 0.1603, 0.944], ["O", 0.8562, 0.1774, 0.9635], ["Ga", 0.7984, 0.1721, 0.8961], ["O", 0.0123, 0.0118, 0.9644], ["O", 0.9814, 0.8035, 0.6926], ["Sc", 0.1917, 0.6178, 0.8289], ["Ga", 0.9067, 0.532, 0.7758], ["O", 0.1391, 0.8248, 0.9635], ["Ga", 0.3599, 0.4541, 0.7332], ["O", 0.3707, 0.7856, 0.8033], ["Ga", 0.375, 0.1752, 0.8318], ["Sc", 0.8264, 0.8297, 0.6688], ["O", 0.0532, 0.3667, 0.8072], ["Ga", 0.9864, 0.6503, 0.9436], ["O", 0.4949, 0.9973, 0.9629], ["O", 0.0074, 0.5013, 0.6428], ["O", 0.3277, 0.5438, 0.8431], ["O", 0.8889, 0.9325, 0.7394], ["Ga", 0.663, 0.4839, 0.9395], ["O", 0.9983, 0.5097, 0.9641], ["O", 0.5633, 0.549, 0.7386], ["O", 0.9002, 0.0547, 0.8071], ["Ga", 0.2666, 0.0862, 0.7263], ["Ga", 0.0237, 0.6598, 0.6726], ["O", 0.1491, 0.9178, 0.749], ["Ga", 0.3322, 0.7148, 0.7054], ["O", 0.633, 0.1626, 0.9039], ["O", 0.5015, 0.4825, 0.6396], ["O", 0.1571, 0.333, 0.6415], ["O", 0.8248, 0.9971, 0.6889], ["O", 0.0039, 0.8866, 0.9129], ["Ga", 0.8224, 0.8625, 0.9033], ["O", 0.6874, 0.3441, 0.7461], ["O", 0.5154, 0.5824, 0.7955], ["Ga", 0.8318, 0.352, 0.713], ["O", 0.4417, 0.8166, 0.9088], ["Ga", 0.3439, 0.3731, 0.9362], ["O", 0.0054, 0.9858, 0.642], ["O", 0.658, 0.8229, 0.7738], ["O", 0.89, 0.9227, 0.8634], ["O", 0.4929, 0.3469, 0.9193], ["Sc", 0.6718, 0.0093, 0.6672], ["Ga", 0.5608, 0.3803, 0.7277], ["Sc", 0.4999, 0.1627, 0.9325], ["O", 0.5374, 0.3529, 0.6889], ["O", 0.5013, 0.4987, 0.9629], ["O", 0.3228, 0.1487, 0.6412], ["O", 0.8501, 0.6644, 0.7623], ["Ga", 0.0042, 0.3341, 0.6586], ["O", 0.3179, 0.1491, 0.963], ["Ga", 0.9767, 0.1204, 0.7127], ["O", 0.8206, 0.6502, 0.963], ["Sc", 0.2617, 0.8354, 0.7691], ["O", 0.2275, 0.0272, 0.8496], ["O", 0.4329, 0.0541, 0.7516], ["Sc", 0.4682, 0.6766, 0.8822], ["Ga", 0.155, 0.9857, 0.9422], ["O", 0.3666, 0.6652, 0.6434], ["O", 0.338, 0.6762, 0.9644], ["O", 0.6611, 0.1666, 0.6983], ["Ga", 0.9659, 0.8177, 0.7333], ["O", 0.294, 0.0022, 0.9126], ["O", 0.5037, 0.3628, 0.8383], ["Ga", 0.1508, 0.3435, 0.8898], ["O", 0.1338, 0.1062, 0.7], ["O", 0.677, 0.8495, 0.6407], ["Ga", 0.2808, 0.8335, 0.8985], ["O", 0.6496, 0.6489, 0.6817], ["Sc", 0.4945, 0.1702, 0.6674], ["Ga", 0.0856, 0.2102, 0.8176], ["O", 0.8581, 0.0521, 0.9123], ["O", 0.323, 0.0302, 0.6925], ["O", 0.8086, 0.1723, 0.8525], ["O", 0.6514, 0.3281, 0.9632], ["O", 0.9811, 0.3469, 0.9007], ["O", 0.2668, 0.255, 0.8064], ["O", 0.8366, 0.179, 0.6406], ["Ga", 0.5544, 0.017, 0.7271], ["O", 0.6581, 0.8404, 0.9631], ["O", 0.298, 0.7926, 0.8584], ["O", 0.7901, 0.3712, 0.8009]]}, "definitions": "The barrier for holes is the channel's valence edge less the insulator's, and that for electrons is the insulator's conduction edge less the channel's. By our own rule, the glass's valence edge passes over one filled level for every 20 anions, which in oxides usually puts it 0.2 to 0.7 eV under the highest, and with nitrogen can put it further. Its conduction edge passes over up to as many empty levels that are spread over fewer than ten atoms.", "run_times": ["r²SCAN and HSE06 on the channel's crystal (8 atoms): 8 s on 16 vCPUs (Intel Xeon).", "melt, quench and vibrations of the glass with PET-MAD, 6 runs (125 atoms): 1,047 to 1,181 s each on 4 vCPUs (Intel Xeon).", "r²SCAN relaxation of the glass in the DFT code, 6 runs (125 atoms): 151 to 430 s each on 16 vCPUs (AMD EPYC, Intel Xeon).", "levels of the glass in the DFT code, once with HSE06 and twice with dielectric-dependent PBE0, 6 runs (125 atoms): 502 to 1,189 s each on 16 vCPUs (AMD EPYC, Intel Xeon).", "melt and quench of the insulator on the channel with PET-MAD, 10 runs (290 atoms): 743 to 1,878 s each on 16 vCPUs (AMD EPYC, Intel Xeon).", "r²SCAN relaxation of the stack in the DFT code, 10 runs (386 atoms): 214 to 629 s each on 16 vCPUs (AMD EPYC, Intel Xeon)."]}